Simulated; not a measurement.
{"formula": "NiSbAs", "space_group": "Pmn2_1", "property": "band gap", "method": {"name": "HSE06, without phonons or spin–orbit coupling, but for the values that name the coupling", "program": "dft", "known_error": "In our tests HSE06 closed several narrow gaps, of up to 0.3 eV, and an optical one of 0.75 eV. A zero can also be false where the real crystal has a lower symmetry."}, "structure": {"cell": {"a": 3.729, "b": 4.943, "c": 6.056}, "sites": [["Ni", "2a", 0, 0.2251, 0], ["Sb", "2a", 0, 0.4609, 0.3696], ["As", "2a", 0, 0.0344, 0.6411]], "relaxed_in": "r²SCAN", "starting_structure": "a calculated one, made by putting other elements into a structure from the Materials Project or the Crystallography Open Database and relaxing it with the learned potential PET-OMat"}, "values": {"band_gap_eV": 0.0, "band_gap_with_spin_orbit_eV": 0.0}, "ground_state": {"method": "r²SCAN", "program": "dft", "energy_above_hull_meV_per_atom": 11, "band_gap_eV": 0.0, "band_gap_with_spin_orbit_eV": 0.0, "magnetic_order": "none"}, "notes_on_the_results": {"notes": ["When HSE06 is made self-consistent with spin–orbit coupling, there is still no gap."]}, "run_times": {"this_property": ["HSE06 single point with band energies (6 atoms, 180 k-points, bands at 10 k-points): 30 s on 16 vCPUs (AMD EPYC).", "r²SCAN+SOC single point with band energies (6 atoms, 240 k-points, with a search for the band edges over many further k-points): 15 s on 16 vCPUs (AMD EPYC).", "HSE06+SOC single point with band energies (6 atoms, 180 k-points, bands at 4 k-points): 3.2 min on 16 vCPUs (AMD EPYC).", "Together these used 64 vCPU-minutes."]}}